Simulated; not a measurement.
{"formula": "MnSnMoO6", "space_group": "P4_2nm", "property": "band gap and magnetic moments under pressure", "method": {"name": "r²SCAN+U (U = 1.7 eV on Mn and 2.7 eV on Mo), from cells of slightly less and more volume with the shape and atoms relaxed, at 0 K", "program": "dft", "known_error": "In our tests of r²SCAN on nine mostly stiff crystals without moments, the gap's dE/d ln V was on average 1.0 eV from the measured one and its dE/dP 7 meV per GPa, though a soft crystal's error per GPa can be many times that, and those tests say nothing of a magnet's slopes."}, "notes": ["The slopes leave out spin–orbit coupling, which can change them.", "The remaining notes are on the crystal's structure and ground state.", "The gap in r²SCAN+U may be too narrow, but a U on Mo or W can also open a gap in a crystal that is really a metal.", "r²SCAN+U can choose the wrong magnetic order, or give one to a crystal that really has none."], "caution": "Some of these results are doubtful; see the notes after them.", "structure": {"cell": {"a": 4.595, "c": 9.543}, "sites": [["Mn", "2a", 0, 0, 0], ["Sn", "2a", 0, 0, 0.3335], ["Mo", "2a", 0, 0, 0.6673], ["O", "4c", 0.1909, 0.1909, 0.8275], ["O", "4c", 0.2012, 0.2012, 0.5035], ["O", "4c", 0.2068, 0.2068, 0.1668]], "relaxed_in": "r²SCAN+U (U = 1.7 eV on Mn and 2.7 eV on Mo)", "starting_structure": "a calculated one from the Alexandria database"}, "values": {"gap_slope_with_pressure_meV_per_GPa": 18.5, "gap_slope_with_log_volume_eV": -3.93, "least_direct_gap_slope_with_log_volume_eV": -4.33, "log_moment_slope_with_log_volume": 0.31, "hydrostatic_bulk_modulus_GPa": 212}, "ground_state": {"method": "r²SCAN+U", "program": "dft", "energy_above_hull_meV_per_atom": 69, "band_gap_eV": 0.81, "band_gap_with_spin_orbit_eV": 0.81, "magnetic_order": "ferromagnetic"}, "notes_on_the_results": {"notes": ["With 2% less and more volume (steps of 0.02 in ln V), and the shape and atoms relaxed, in the same magnetic order, the pressure changes by +4.46 and −4.03 GPa, which is a bulk modulus of 212 GPa. Each 1% of volume changes a by 0.38% and c by 0.24%.", "The r²SCAN+U gap changes by +75 meV when squeezed and by −82 meV when stretched, so dE/d ln V is −3.93 eV and dE/dP is 18.5 meV per GPa.", "The least direct gap changes by +83 meV when squeezed and by −90 meV when stretched, so its dE/d ln V is −4.33 eV and its dE/dP is 20.4 meV per GPa.", "The integral of the spin density's size, which is 0.59 μB per atom, changes by −0.57% when squeezed and by +0.67% when stretched, so d ln m/d ln V is 0.31. The net moment doesn't change.", "Its elastic constants didn't settle whether the structure is mechanically stable, and these results are for it with its symmetry kept."]}, "run_times": {"this_property": ["r²SCAN+U relaxation in a fixed cell, 5 runs (18 atoms, 192 k-points, spin-polarised): from 21 s (2 steps) to 41 s (5 steps) on 16 vCPUs (AMD EPYC), summing to 2.4 min.", "r²SCAN+U single point with band energies, 3 runs (18 atoms, 192 k-points, bands at 33 k-points, spin-polarised): 17 to 21 s each on 16 vCPUs (AMD EPYC), summing to 58 s.", "Together these used 54 vCPU-minutes."]}}